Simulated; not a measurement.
{"what": "Modifying a surface, as before an etch: added I, on bare Ge(100), with buckled dimers (p(2×2))", "coverage": "2 I atoms in the cell, which is 1.6 per nm², or 1/4 for each (1×1) cell of the unreconstructed face", "series": "The coverage changes, through 2, 4, 6, 8, 10, 12 and 16 in the cell.", "method": "Plane-wave PAW DFT in our DFT code, with a smooth cutoff centred on 570 eV, a Γ-centred 3×3 mesh, a dipole correction, and Gaussian smearing of 0.02 eV, extrapolated to zero. Slabs and gases were relaxed in r²SCAN+rVV10. RPBE, rev-vdW-DF2 and HSE06 are single points on the r²SCAN+rVV10 structures and lattice, and of those only rev-vdW-DF2 has dispersion. The cell keeps the untreated lattice, so a modified layer can be strained. Energies have no zero-point, thermal or spin–orbit terms, and none is a barrier. Each slab's energy had a search for lower electronic states, spin-polarised ones included (a lighter one in HSE06). Each gas is the lowest of a few shapes, in each functional's own lowest spin, which needn't be the measured ground state.", "starting_surface": "Ge₅₆H₁₆, over 128.0 Å². The slab was cut from the bulk crystal, with 7 atomic layers and an H-capped back. The lowest 2 layers and their H are held. The p(2×2) buckling stands in for the real face's closely related c(4×2).", "search": "Basin hopping with short anneals, on the learned potentials PET-MAD-XS and PET-MAD-S (1.6), which have no spin, tried 4,884 structures, with the added atoms on the surface, in its bonds and beneath it. The lowest structures on like materials and with other added elements were also tried here, first on a learned potential. The surface's own atoms could move, but none was added or lost. A structure didn't count if a molecule had come off, if two like added atoms had bonded, if one lay among the held atoms, or if it stood over 6 Å above the starting top. DFT calculated 14 of them and relaxed 10, with PET-MAD-S choosing the optimiser's steps. The lowest in this cell needn't be the real surface's form, nor one that it can reach.", "known_errors": "This kind's check against measurements passed for structures, and missed for energies and levels. In r²SCAN+rVV10, 25 bond lengths of adatoms on metals, Si and Ge were off by a mean 1.3% (0.03 Å), and the commonest site was right in all 30 layers, though for I on Ni(100) the lowest structure was a rebuilt one, and not the measured overlayer. It overbound H, O, Cl and I on metals by a mean 12% of the bond to the free atom (0.41 eV in 14 cases, against a mark of 8%), and by 28% in the four with a halogen. On those 14, rev-vdW-DF2 erred by 12% and RPBE by 5%. They take the lowest calculated coverage, which can be below the measured one. In r²SCAN+rVV10, eight changes of a work function, ionisation energy or electron affinity were off by a mean 38% (0.51 eV, against a mark of 25%), and 11 of 12 measured signs were right. The largest error was 87% (2.6 eV), for O on diamond, where the search found a rebuilt layer that the real surface needn't have. No binding energy was checked on a semiconductor. Against nine measured enthalpies of reactions among main-group gases, the bare electronic energies were off by a mean 2% (0.16 eV) in r²SCAN+rVV10, 8% in RPBE, 5% in rev-vdW-DF2 and 2% in HSE06. Against four of tungsten's fluorides, which also lack spin–orbit coupling, r²SCAN+rVV10 overbound by a mean 7% (0.9 eV). Removal energies haven't been checked against measurements, and aren't etch rates. They can jump by several eV between coverages, with how well the hole heals. Of about 1,600 whose remaining atoms another calculation also reached, a fifth were over 10% lower with the rest in its lowest known form. RPBE's removal energies can be far below the others'. In one test each on Si, TiN and HfO₂, relaxing the slabs in RPBE at its own volume raised them by 1, 5 and 19% (up to 0.65 eV), which closed under a fifth of that difference. A second search, twice as hard and from another seed, ended over 0.05 eV a cell above or below the first in 3 of 78 plain overlayers, and in 33 of 76 rebuilt layers. Those 33 differed by a median 3% of the mean reaction energy (0.04 eV), and four by over 10%. On the same structures and one k-point, VASP differed from our DFT code by a mean 0.7% in both 173 reaction energies (0.01 eV) and 100 removal energies (0.03 eV).", "lowest_structure_in_r²SCAN+rVV10": "The added atoms lie on the surface, and break none of its back bonds.", "reaction_energies_eV (negative is downhill)": [{"reaction": "1/2 I₂(g) → I(surface)", "mean_from_the_starting_surface": {"r²SCAN+rVV10": -1.69, "RPBE": -1.19, "rev-vdW-DF2": -1.48, "HSE06": -1.48}, "methods_on_its_sign": "they agree"}, {"reaction": "I(g) → I(surface)", "mean_from_the_starting_surface": {"r²SCAN+rVV10": -2.73, "RPBE": -2.19, "rev-vdW-DF2": -2.6, "HSE06": -2.52}, "methods_on_its_sign": "they agree"}, {"reaction": "HI(g) → I(surface) + 1/2 H₂(g)", "mean_from_the_starting_surface": {"r²SCAN+rVV10": -1.64, "RPBE": -1.16, "rev-vdW-DF2": -1.47, "HSE06": -1.4}, "methods_on_its_sign": "they agree"}], "taking_off_an_atom": {"about": "The energy to take one atom of the surface into the gas, alone or with ligands from within 5 Å. PET-MAD-S ranked up to 12 unlike atoms that have enough within that reach, mostly with only their own and the nearest others, and DFT relaxed what the easiest of those left behind. That had no further search, so each value is an upper bound on its reaction's energy in this cell. A lone atom was taken from a modified site. Bonds and moves are net changes, since a like atom can drop into the hole. Only these products were tried.", "from_this_surface": [{"leaves_as": "GeI(g)", "its_unpaired_electrons_in_r²SCAN+rVV10": 1, "energy_eV": {"r²SCAN+rVV10": 4.27, "RPBE": 3.12, "rev-vdW-DF2": 3.68, "HSE06": 3.99}, "methods_on_the_sign": "they agree", "bonds_cut": {"Ge–Ge": 3}, "net_bonds_gained_by_the_rest": {"Ge–I": 1}, "its_ligands": "It had 1 of its 1 ligand already.", "atoms_tried": 6, "largest_move_of_the_rest_Å": 2.44}, {"leaves_as": "GeI₂(g)", "its_unpaired_electrons_in_r²SCAN+rVV10": 0, "energy_eV": {"r²SCAN+rVV10": 4.22, "RPBE": 2.39, "rev-vdW-DF2": 3.25, "HSE06": 3.74}, "methods_on_the_sign": "they agree", "bonds_cut": {"Ge–Ge": 3, "Ge–I": 1}, "its_ligands": "It had 1 of its 2 ligands, and took 1 from other atoms.", "atoms_tried": 2, "largest_move_of_the_rest_Å": 0.46}], "from_the_starting_surface": [{"leaves_as": "Ge(g)", "its_unpaired_electrons_in_r²SCAN+rVV10": 2, "energy_eV": {"r²SCAN+rVV10": 5.17, "RPBE": 4.04, "rev-vdW-DF2": 4.58, "HSE06": 4.93}, "methods_on_the_sign": "they agree", "bonds_cut": {"Ge–Ge": 3}, "atoms_tried": 4, "largest_move_of_the_rest_Å": 0.74}]}, "the_modified_layer": {"about": "All in r²SCAN+rVV10, as means over each group. For the surface's own atoms, two numbers are the values before and after the modification. Bonds are judged by distance. A back bond joins two of the starting surface's atoms, other than H and terminal groups, and counts as broken once it's 25% longer or another atom has gone into it. ICOHP (more negative for a stronger covalent bond, and not a bond energy) and the bond order ICOBI come from our DFT code's own, still provisional projection, and compare only between bonds of the same elements. Bader's charges are left out where their basins are in doubt. Löwdin's depend on the projection, and show only trends.", "added_atoms": [{"atoms": "2 I, bonded to 1 Ge", "height_over_those_Å": 2.36, "Bader_charge_e": -0.35, "Löwdin_charge_e": -0.1, "I–Ge": {"length_Å": 2.548, "ICOHP_eV": -4.96, "ICOBI": 0.93}}], "lowest_and_highest_added_atom_over_the_starting_top_Å": [1.87, 1.88], "mean_distance_to_the_nearest_like_added_atom_Å": {"I": 4.43}, "the_surface's_atoms": [{"atoms": "2 Ge, bonded to 1 I of the added atoms", "rise_Å": -0.07, "Bader_charge_e": [0.07, 0.25], "change_of_Löwdin_charge_e": 0.07, "back_bonds_an_atom": {"before": 3.0, "kept": 3.0}, "kept_back_bonds": {"to": "Ge", "length_Å": [2.499, 2.486], "ICOHP_eV": [-4.86, -4.85], "ICOBI": [0.904, 0.833]}}], "broken_back_bonds_in_the_cell": 0}, "levels_eV": {"about": "The edges are the highest filled and lowest empty levels on the mesh, from the vacuum over the top face. The whole slab's are often states of its untreated back, so the upper half's take only levels with a third or more of their weight above about the starting slab's middle, and can jump by 1 eV or more as a level crosses that share. They are a thin slab's, which may be surface states, and aren't the bulk's ionisation energy or electron affinity.", "edges": {"r²SCAN+rVV10": {"before": {"whole_slab": [-4.97, -4.65], "upper_half": [-4.97, -4.65]}, "after": {"whole_slab": [-5.37, -4.87], "upper_half": [-5.37, -4.87]}}, "HSE06": {"before": {"whole_slab": [-5.07, -4.41], "upper_half": [-5.07, -4.41]}, "after": {"whole_slab": [-5.51, -4.67], "upper_half": [-5.51, -4.67]}}}, "rise_of_the_vacuum_level_over_the_held_atoms'_potential": {"r²SCAN+rVV10": 0.37, "RPBE": 0.39, "rev-vdW-DF2": 0.39, "HSE06": 0.42}}, "other_structures": {"others_that_r²SCAN+rVV10_relaxed_to_within_0.01_to_0.2_eV_a_cell": 2, "some_with_other_sites_or_bonds (which needn't be the next lowest)": [{"r²SCAN+rVV10_energy_above_this_one_eV_a_cell": 0.72, "added_atoms": "1 I bonded to 1 Ge; 1 I bonded to 2 Ge. Broken bonds of the surface's own: 1."}]}, "structure": {"about": "Relaxed in r²SCAN+rVV10, in Cartesian Å, and without its 48 deepest atoms.", "cell": [[11.313, 0.0, 0.0], [0.0, 11.313, 0.0], [0.0, 0.0, 29.0]], "added": ["I 2.99 8.32 13.56", "I 11.18 0.14 13.55"], "others": ["Ge 5.25 0.38 11.70", "Ge 10.93 6.07 11.70", "Ge 6.10 5.21 11.70", "Ge 0.58 10.73 11.21", "Ge 2.38 8.94 11.16", "Ge 3.61 2.12 10.89", "Ge 9.19 7.70 10.89", "Ge 7.79 3.52 10.86", "Ge 6.92 1.38 10.08", "Ge 4.40 4.29 10.08", "Ge 9.94 4.39 10.08", "Ge 7.03 6.91 10.08", "Ge 1.25 7.06 10.04", "Ge 4.26 10.07 10.04", "Ge 9.96 9.83 9.99", "Ge 1.48 1.35 9.99", "Ge 2.82 5.66 8.74", "Ge 5.66 8.49 8.74", "Ge 8.47 0.01 8.70", "Ge 11.30 2.85 8.70", "Ge 5.65 2.82 8.49", "Ge 8.49 5.66 8.49", "Ge 0.02 8.45 8.44", "Ge 2.86 11.29 8.44"]}, "run_times": ["r²SCAN+rVV10 relaxation of the starting surface in our DFT code, with other functionals' single points (72 atoms): 644 s on 16 vCPUs (AMD EPYC).", "r²SCAN+rVV10 relaxations of a gas in our DFT code, with other functionals' single points, 7 runs (1 to 3 atoms): 29 to 745 s each on 8 vCPUs (AMD EPYC).", "r²SCAN+rVV10 relaxations with the treatment undone, in our DFT code (72 atoms): 373 s on 16 vCPUs (Intel Xeon 6975P-C).", "r²SCAN+rVV10 relaxations of the surfaces that products leave behind, in our DFT code, with other functionals' single points, 2 runs (71 to 72 atoms): 2,861 to 12,789 s each on 16 vCPUs (AMD EPYC, Intel Xeon).", "HSE06 single points in our DFT code, from r²SCAN+rVV10's states (71 atoms): 132 s on one H200.", "basin hopping on the learned potentials PET-MAD-XS and PET-MAD-S (1.6), 2 runs (74 atoms): 529 to 597 s each on 16 vCPUs (Intel Xeon).", "r²SCAN+rVV10 relaxations of a coverage's candidates in our DFT code, with other functionals' single points (74 atoms): 2,890 s on 16 vCPUs (AMD EPYC).", "relaxations with a learned potential, and not DFT, 2 runs (74 atoms): 1 s each on one shared H100.", "HSE06 single points in our DFT code, from r²SCAN+rVV10's states (71 atoms): 8,736 s on 60 vCPUs (Intel Xeon).", "a look for atoms to remove, on the learned potential PET-MAD-S (1.6): 27 s on 16 vCPUs (AMD EPYC)."]}